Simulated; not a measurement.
{"formula": "NdFe3(BO3)4", "space_group": "R32", "property": "magnetic ordering temperature, exchange couplings and magnons", "method": {"name": "r²SCAN+U (U = 2.5 eV on Fe) fit to collinear orders' energies, with a classical Monte Carlo", "program": "Our DFT code and UppASD 6.0.2", "known_error": "On oxides and fluorides with a U it was mostly too low, and came within a quarter of the measured ordering temperature for 7 of 9 in our first test but only 1 of 11 in a second, where it gave 0.1 to 2 times the measured one, and it was far too high for a ferromagnetic iodide."}, "notes": ["The couplings are from the energies of collinear orders, with the relaxed crystal held. 14 runs were made, in cells of up to 40 atoms. The k-meshes have 24 to 54 points.", "The magnons are from linear spin-wave theory without anisotropy.", "The Curie–Weiss temperature is much rougher than an ordering temperature, and can have the wrong sign where couplings compete.", "A coupling's neighbours are the number of such pairs that an atom of its first site has, on average.", "With the same couplings, quantum spins S would have mean-field and Curie–Weiss temperatures (S + 1)/S times as large as these classical ones.", "With a U the couplings and magnons may still be too strong. Classical spins order too low, which can hide that in the temperature.", "The remaining notes are on the crystal's structure and ground state.", "Nd is calculated as trivalent, with its 4f electrons held in the core, so their moment and levels are left out. Its PAW file is pslibrary's, regenerated with an added f projector that was set by agreement with VASP.", "In our tests on oxides, the gap in r²SCAN with a U missed measured ones by 0.5 eV on average, and was about as often too wide as too narrow.", "r²SCAN+U can choose the wrong magnetic order, or give one to a crystal that really has none."], "structure": {"cell": {"a": 9.614, "c": 7.643}, "sites": [["Nd", "3a", 0, 0, 0], ["Fe", "9d", 0.5497, 0, 0], ["B", "3b", 0, 0, 0.5], ["B", "9e", 0.4472, 0, 0.5], ["O", "9e", 0.5906, 0, 0.5], ["O", "9e", 0.8564, 0, 0.5], ["O", "18f", 0.0249, 0.214, 0.1854]], "relaxed_in": "r²SCAN+U (U = 2.5 eV on Fe)", "starting_structure": "a measured one from the Crystallography Open Database"}, "values": {"neel_temperature_without_4f_moments_K": 36, "mean_field_temperature_without_4f_moments_K": 61, "curie_weiss_temperature_without_4f_moments_K": -101, "model_keeps_the_order": true, "magnon_bandwidth_meV": 7.8, "fastest_magnon_speed_km_per_s": 3.0, "slowest_magnon_speed_km_per_s": 2.1, "mean_spins_with_what_they_induce_μB": {"Fe": 5.0}, "chief_couplings": [{"pair": "Fe–Fe", "distance_Å": 3.21, "neighbours": 2, "spins": "opposed", "J_meV": -5.9}, {"pair": "Fe–Fe", "distance_Å": 4.41, "neighbours": 2, "spins": "opposed", "J_meV": -0.32}, {"pair": "Fe–Fe", "distance_Å": 4.88, "neighbours": 4, "spins": "parallel", "J_meV": -1.09}, {"pair": "Fe–Fe", "distance_Å": 5.45, "neighbours": 2, "spins": "parallel", "J_meV": -0.18}, {"pair": "Fe–Fe", "distance_Å": 6.11, "neighbours": 4, "spins": "opposed", "J_meV": -1.65}, {"pair": "Fe–Fe", "distance_Å": 6.11, "neighbours": 2, "spins": "opposed", "J_meV": -0.97}, {"pair": "Fe–Fe", "distance_Å": 6.24, "neighbours": 2, "spins": "parallel", "J_meV": -0.21}]}, "measured": ["The measured magnetic order of its Fe atoms is antiferromagnetic, with k close to (0, 0, 3/2), at 1.6 K, by neutron diffraction, on a powder (Fischer et al., arXiv:cond-mat/0608304, 2006).", "A real order can be non-collinear, or repeat over a longer distance than any of the few arrangements that are calculated."], "ground_state": {"method": "r²SCAN+U", "program": "our DFT code", "energy_above_hull_meV_per_atom": 15, "magnetic_order_without_4f_moments": "antiferromagnetic"}, "notes_on_the_results": {"notes": ["They are fitted to E = −Σ J e·e over pairs of unit vectors, so a positive J favours parallel spins. There are 7 couplings, out to 6.2 Å, which take in those of longer bonds. The fit misses the energies by 0.09 meV per spin, where those energies span 21 meV per spin. The 4f spins of Nd are left out, since those electrons are held in the core. So these results are for the other spins alone. In the real crystal the 4f spins couple to those, which can change the order, its temperature and its magnons, most where the other spins' own couplings are weak.", "All of one atom's couplings add up to: Fe +15.8 meV. In such a sum each counts as positive where it favours this order. In the model, parallel spins lie 21 meV per spin above this order, with the structure held.", "In the model this order is stable against every small turn, so no spiral, canting or other order lies lower."]}, "run_times": {"this_property": ["Our DFT code, r²SCAN+U single point, 4 runs (spin-polarised): from 25 s (20 atoms, 54 k-points) to 38 s (40 atoms, 3×3×3 k-mesh) on 4 vCPUs (AMD EPYC), summing to 1.9 min.", "Our DFT code, r²SCAN+U single point, 10 runs (40 atoms, spin-polarised): from 15 s to 28 s (both of those: 24 k-points) on 16 vCPUs (AMD EPYC), summing to 3.5 min.", "UppASD, classical Heisenberg Monte Carlo temperature scan with the model's ground state and spin waves (6 spins and 54 couplings per cell, supercells of some thousands of spins): 21 s on 16 vCPUs (AMD EPYC).", "Together these used 69 vCPU-minutes."]}}